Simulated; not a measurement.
{"formula": "Fe2Pt9In", "space_group": "P4/mmm", "property": "orbital make-up of the electronic states", "method": {"name": "r²SCAN, with Löwdin's projections of the states", "program": "our DFT code", "known_error": "In our tests on 61 crystals, our DFT code and VASP agreed within 0.05 eV on a centre and 1 point on a share nine times in ten, but another choice of orbitals often changes a share by 10 to 60% of itself, and typically moves a centre by 0.1 eV, or by 0.3 for an early metal's d and 0.7 for a metal's p."}, "notes": ["Our DFT code projects the states on free atoms' orbitals, made orthogonal by Löwdin's method, and our own script averages over energy, so counts and shares are approximate.", "A shell's centre is the mean energy of the middle 80% of its filled states, over all its element's atoms, and its marks are the means around their 10% and 90% points. Its count includes its share of the bonds, so a formally empty shell has one too.", "Energies are from the Fermi level, and states are counted down to −12 eV, or −17 for In 5s and In 5p. A shell may have gaps between its marks, so its centre is a mean and needn't be a level. Weight in a distant band can pull a mark far out, and the centre too.", "Densities of states are of both spins, and are converged to about 5%, except beside narrow peaks and in dips. Those at the Fermi level are averaged over about 0.1 eV, so beside a steep edge they take in its tail.", "The rest of the states lies in shells that aren't named, such as most elements' outer s, or in no orbital, as between the atoms. Most metals' empty p shells aren't projected on, so their neighbours' counts and shares take in part of that weight.", "These states are calculated without spin–orbit coupling, which would split In 5p and Pt 5d.", "The remaining notes are on the crystal's structure and ground state.", "r²SCAN can give a metal moments that are too large, or that the real one lacks, and can choose the wrong order."], "structure": {"cell": {"a": 3.941, "c": 11.722}, "sites": [["Fe", "2g", 0, 0, 0.3371], ["Pt", "1c", 0.5, 0.5, 0], ["Pt", "2e", 0, 0.5, 0.5], ["Pt", "2h", 0.5, 0.5, 0.3381], ["Pt", "4i", 0, 0.5, 0.1779], ["In", "1a", 0, 0, 0]], "relaxed_in": "r²SCAN", "starting_structure": "a calculated one from the Alexandria database"}, "values": {"filled_shells": {"Fe 3d": {"electrons_per_atom": 6.3, "centre_eV": -4.18, "lower_mark_eV": -6.1, "upper_mark_eV": -1.4}, "Pt 5d": {"electrons_per_atom": 9.0, "centre_eV": -3.48, "lower_mark_eV": -6.1, "upper_mark_eV": -1.1}, "In 5s": {"electrons_per_atom": 1.2, "centre_eV": -6.47, "lower_mark_eV": -9.3, "upper_mark_eV": -0.7}, "In 5p": {"electrons_per_atom": 2.1, "centre_eV": -4.73, "lower_mark_eV": -7.8, "upper_mark_eV": -1.4}}, "states_at_the_fermi_level_per_eV_per_atom": 0.68, "mean_states_per_eV_per_atom_in_ranges_from_the_fermi_level": {"−1.5 to 0 eV": 0.88, "−0.3 to 0 eV": 0.77, "0 to 0.3 eV": 0.56, "0 to 1.5 eV": 0.71}, "shares_at_the_fermi_level_percent": {"Pt 5d": 82, "Fe 3d": 7, "In 5p": 1, "In 5s": 1, "the rest": 9}, "states_at_the_fermi_level_per_eV_per_atom_of_its_element": {"Fe 3d": 0.28, "Pt 5d": 0.74, "In 5s": 0.08, "In 5p": 0.086}}, "ground_state": {"method": "r²SCAN", "program": "our DFT code", "energy_above_hull_meV_per_atom": 0, "magnetic_order": "antiferromagnetic"}, "notes_on_the_results": {"notes": ["Within 1.5 eV of the Fermi level the density of states, per eV and atom and averaged over about 0.1 eV, is highest (1.45) at +0.80 eV. It stays above half of that from +0.58 to +1.08 eV. Within 1.5 eV of the Fermi level it is lowest (0.30) at the upper end of that range."]}, "run_times": {"this_property": ["Our DFT code, r²SCAN single point with density of states (12 atoms, 243 k-points, 1,734-point k-mesh for the density of states, spin-polarised): 1.8 min on 16 vCPUs (AMD EPYC)."]}}